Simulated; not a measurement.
{"series": "Capture at the (+1/0) level of F_i in bixbyite In₂O₃, alone and with a neighbouring defect", "what_changes": "the neighbour", "about": "These values are gathered from the members' own records, and the series may have further members that aren't given here. A pair of members is compared in the methods that have both. The methods disagree on it if two put it in opposite orders, each by more than any stated margin, and it's otherwise too close to tell if one is within that margin. Signs are counted likewise. A percentage is null where the mean size is within the margin. Agreement between methods doesn't show that they're right.", "quantities": [{"quantity": "the level above the valence band, in eV", "methods_and_checks": ["DFT, in supercells of 120 to 224 sites, with the screened hybrid HSE06, r²SCAN with 1/ε∞ of exact exchange (DD-r²SCAN), the middle-range hybrid HISS and plain r²SCAN. Each has its own band edges and its own curves, along the line between the two charges' minima. A small v is a vacancy. HSE06's levels passed their lab check, missing 55 measured ones, mostly in Si, Ge and GaN, by 0.13 eV on average (10% of the gap), while HISS's and r²SCAN's failed it. HSE06's differences within a host missed by 0.14 eV, nearly their own mean size, its only three in oxides were about 0.4 eV too shallow, and no gate oxide or silicon nitride was checked."], "members": [{"member": "F_i", "note": "Its own record has further notes. The search for starts, in HSE06 or r²SCAN, met a state well under its own lowest F_i(+1), at this charge or another, in which the host had rearranged further or another defect had formed. That state wasn't taken as a start."}, {"member": "F_i–H_i", "note": "Its own record has further notes.", "HSE06": 0.3, "DD-r²SCAN": 0.76, "HISS": 0.66}, {"member": "F_O–F_i", "note": "Its own record has further notes.", "HSE06": 0.32}, {"member": "F_i–F_i", "note": "Its own record has further notes. The search for starts, in HSE06 or r²SCAN, met a state well under its own lowest F_i–F_i(+1), at this charge or another, in which the host had rearranged further or another defect had formed. That state wasn't taken as a start. The search for starts, in HSE06 or r²SCAN, met a state well under its own lowest F_i–F_i(0), at this charge or another, in which the host had rearranged further or another defect had formed. That state wasn't taken as a start.", "HSE06": 0.2}, {"member": "Ga_In–F_i", "note": "It lies on site 1 of In's 2 kinds (6 O at a mean 2.18 Å in the crystal). Its own record has further notes. The search for starts, in HSE06 or r²SCAN, met a state well under its own lowest Ga_In–F_i(+1), at this charge or another, in which the host had rearranged further or another defect had formed. That state wasn't taken as a start.", "HSE06": 0.27, "DD-r²SCAN": 0.73}, {"member": "Ge_In–F_i", "note": "It lies on site 1 of In's 2 kinds (6 O at a mean 2.18 Å in the crystal). Its own record has further notes. The search for starts, in HSE06 or r²SCAN, met a state well under its own lowest Ge_In–F_i(+1), at this charge or another, in which the host had rearranged further or another defect had formed. That state wasn't taken as a start.", "HSE06": 0.69, "DD-r²SCAN": 1.24, "HISS": 1.21, "r²SCAN": 0.02}, {"member": "Zr_In–F_i", "note": "It lies on site 2 of In's 2 kinds (6 O at a mean 2.19 Å in the crystal). Its own record has further notes. The search for starts, in HSE06 or r²SCAN, met a state well under its own lowest Zr_In–F_i(+1), at this charge or another, in which the host had rearranged further or another defect had formed. That state wasn't taken as a start.", "HSE06": 0.7, "DD-r²SCAN": 1.22, "HISS": 1.18, "r²SCAN": 0.04}, {"member": "Mo_In–F_i", "note": "It lies on site 2 of In's 2 kinds (6 O at a mean 2.19 Å in the crystal). It's outside the gap in r²SCAN.", "HSE06": 2.55, "DD-r²SCAN": 2.85, "HISS": 2.78, "r²SCAN": 1.97}, {"member": "Hf_In–F_i", "note": "It lies on site 2 of In's 2 kinds (6 O at a mean 2.19 Å in the crystal). Its own record has further notes. The search for starts, in HSE06 or r²SCAN, met a state well under its own lowest Hf_In–F_i(+1), at this charge or another, in which the host had rearranged further or another defect had formed. That state wasn't taken as a start.", "DD-r²SCAN": 1.25, "HISS": 1.2, "r²SCAN": 0.07}]}, {"quantity": "the mean of the two charges' relaxation energies, in eV", "methods_and_checks": ["DFT, in supercells of 120 to 224 sites, with the screened hybrid HSE06, r²SCAN with 1/ε∞ of exact exchange (DD-r²SCAN), the middle-range hybrid HISS and plain r²SCAN. Each has its own band edges and its own curves, along the line between the two charges' minima. A small v is a vacancy. These missed their lab check: 20 in HSE06, mostly in GaN, were too large by 0.17 eV on average (53% of their mean), as an offset and not a factor, though changes within a host were good to 28%."], "members": [{"member": "F_i", "note": "Its own record has further notes. HSE06's, DD-r²SCAN's and HISS's rest on an extended curve.", "HSE06": 0.81, "DD-r²SCAN": 0.99, "HISS": 1.2}, {"member": "F_i–H_i", "note": "Its own record has further notes. HSE06's, DD-r²SCAN's and HISS's rest on an extended curve.", "DD-r²SCAN": 1.0, "HISS": 1.15}, {"member": "F_O–F_i", "note": "Its own record has further notes. HSE06's rests on an extended curve.", "HSE06": 0.96}, {"member": "F_i–F_i", "note": "Its own record has further notes. HSE06's rests on an extended curve. In HSE06 F_i–F_i(0) changes its electronic state on the way to the conduction band, probably as its remaining hole hops to the carrier's atom."}, {"member": "Ga_In–F_i", "note": "It lies on site 1 of In's 2 kinds (6 O at a mean 2.18 Å in the crystal). Its own record has further notes. HSE06's and DD-r²SCAN's rest on an extended curve.", "HSE06": 0.88, "DD-r²SCAN": 1.0}, {"member": "Ge_In–F_i", "note": "It lies on site 1 of In's 2 kinds (6 O at a mean 2.18 Å in the crystal). Its own record has further notes. HSE06's, DD-r²SCAN's and r²SCAN's rest on an extended curve.", "HSE06": 1.47, "DD-r²SCAN": 1.54, "HISS": 1.6}, {"member": "Zr_In–F_i", "note": "It lies on site 2 of In's 2 kinds (6 O at a mean 2.19 Å in the crystal). Its own record has further notes. HSE06's, DD-r²SCAN's and r²SCAN's rest on an extended curve.", "HSE06": 1.34, "DD-r²SCAN": 1.49, "HISS": 1.56}, {"member": "Mo_In–F_i", "note": "It lies on site 2 of In's 2 kinds (6 O at a mean 2.19 Å in the crystal). HSE06's and r²SCAN's rest on an extended curve.", "HSE06": 0.97, "DD-r²SCAN": 1.03, "HISS": 1.08}, {"member": "Hf_In–F_i", "note": "It lies on site 2 of In's 2 kinds (6 O at a mean 2.19 Å in the crystal). Its own record has further notes. HSE06's, DD-r²SCAN's and r²SCAN's rest on an extended curve.", "HSE06": 1.34, "DD-r²SCAN": 1.49, "HISS": 1.56}]}, {"quantity": "the classical barrier to capturing an electron, in eV, where the level is in the gap and the curves give one under 2.5", "methods_and_checks": ["DFT, in supercells of 120 to 224 sites, with the screened hybrid HSE06, r²SCAN with 1/ε∞ of exact exchange (DD-r²SCAN), the middle-range hybrid HISS and plain r²SCAN. Each has its own band edges and its own curves, along the line between the two charges' minima. A small v is a vacancy. These missed their lab check: half of 16 in HSE06 were 0.12 to 2.3 eV where the measured activation energy is under 0.09, so a high one doesn't show that the real capture is slow."], "members": [{"member": "F_i", "note": "Its own record has further notes. HSE06's and DD-r²SCAN's rest on an extended curve."}, {"member": "F_i–H_i", "note": "Its own record has further notes."}, {"member": "F_O–F_i", "note": "Its own record has further notes."}, {"member": "F_i–F_i", "note": "Its own record has further notes. HSE06's rests on an extended curve. In HSE06 F_i–F_i(0) changes its electronic state on the way to the conduction band, probably as its remaining hole hops to the carrier's atom."}, {"member": "Ga_In–F_i", "note": "It lies on site 1 of In's 2 kinds (6 O at a mean 2.18 Å in the crystal). Its own record has further notes. HSE06's and DD-r²SCAN's rest on an extended curve."}, {"member": "Ge_In–F_i", "note": "It lies on site 1 of In's 2 kinds (6 O at a mean 2.18 Å in the crystal). Its own record has further notes. r²SCAN's rests on an extended curve.", "HSE06": 0.01, "DD-r²SCAN": 0.06, "HISS": 0.06, "r²SCAN": 0.01}, {"member": "Zr_In–F_i", "note": "It lies on site 2 of In's 2 kinds (6 O at a mean 2.19 Å in the crystal). Its own record has further notes.", "HSE06": 0.03, "HISS": 0.09, "r²SCAN": 0.03}, {"member": "Mo_In–F_i", "note": "It lies on site 2 of In's 2 kinds (6 O at a mean 2.19 Å in the crystal).", "DD-r²SCAN": 0.03, "HISS": 0.03}, {"member": "Hf_In–F_i", "note": "It lies on site 2 of In's 2 kinds (6 O at a mean 2.19 Å in the crystal). Its own record has further notes.", "HSE06": 0.03, "DD-r²SCAN": 0.09, "HISS": 0.09, "r²SCAN": 0.03}]}, {"quantity": "the classical barrier to capturing a hole, in eV, where the level is in the gap and the curves give one under 2.5", "methods_and_checks": ["DFT, in supercells of 120 to 224 sites, with the screened hybrid HSE06, r²SCAN with 1/ε∞ of exact exchange (DD-r²SCAN), the middle-range hybrid HISS and plain r²SCAN. Each has its own band edges and its own curves, along the line between the two charges' minima. A small v is a vacancy. These missed their lab check: half of 16 in HSE06 were 0.12 to 2.3 eV where the measured activation energy is under 0.09, so a high one doesn't show that the real capture is slow."], "members": [{"member": "F_i", "note": "Its own record has further notes. HSE06's, DD-r²SCAN's and HISS's rest on an extended curve.", "HSE06": 0.08, "DD-r²SCAN": 0.0, "HISS": 0.05}, {"member": "F_i–H_i", "note": "Its own record has further notes. HSE06's, DD-r²SCAN's and HISS's rest on an extended curve.", "HSE06": 0.08, "DD-r²SCAN": 0.0, "HISS": 0.03}, {"member": "F_O–F_i", "note": "Its own record has further notes. HSE06's rests on an extended curve.", "HSE06": 0.08}, {"member": "F_i–F_i", "note": "Its own record has further notes. HSE06's rests on an extended curve."}, {"member": "Ga_In–F_i", "note": "It lies on site 1 of In's 2 kinds (6 O at a mean 2.18 Å in the crystal). Its own record has further notes. HSE06's and DD-r²SCAN's rest on an extended curve.", "HSE06": 0.08, "DD-r²SCAN": 0.0}, {"member": "Ge_In–F_i", "note": "It lies on site 1 of In's 2 kinds (6 O at a mean 2.18 Å in the crystal). Its own record has further notes. HSE06's, DD-r²SCAN's, HISS's and r²SCAN's rest on an extended curve.", "HSE06": 0.09, "DD-r²SCAN": 0.01, "HISS": 0.02}, {"member": "Zr_In–F_i", "note": "It lies on site 2 of In's 2 kinds (6 O at a mean 2.19 Å in the crystal). Its own record has further notes. DD-r²SCAN's and r²SCAN's rest on an extended curve.", "HSE06": 0.08, "DD-r²SCAN": 0.01, "HISS": 0.02}, {"member": "Mo_In–F_i", "note": "It lies on site 2 of In's 2 kinds (6 O at a mean 2.19 Å in the crystal). HSE06's, DD-r²SCAN's and HISS's rest on an extended curve."}, {"member": "Hf_In–F_i", "note": "It lies on site 2 of In's 2 kinds (6 O at a mean 2.19 Å in the crystal). Its own record has further notes. DD-r²SCAN's and r²SCAN's rest on an extended curve.", "HSE06": 0.07, "DD-r²SCAN": 0.01, "HISS": 0.02}]}]}